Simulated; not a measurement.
{"formula": "SrNiGe", "space_group": "Pnma", "property": "surface energy and work function", "of": {"face": "(0 0 1)", "termination": "Sr, with Ge at 0.20 Å beneath it as cut"}, "method": {"name": "r²SCAN on a slab", "program": "dft", "known_error": "In our r²SCAN tests, work functions were 0.2 eV too low on average and up to 0.7 (37 faces of 16 crystals), and five elements' mean surface energies within 21% of measurement; compounds' are untested."}, "notes": ["The slab has no spin, so any moment that Ni would take up at the face is left out.", "The surface stress is rough: in our test on one face of a metal, it went from 0.8 to 1.9 N/m with the mesh and the thickness.", "The cut breaks 16.9 Sr–Ge (3.34 Å), 8.4 Sr–Ni (3.56 Å) and 8.4 Sr–Sr (3.74 Å) bonds per nm², for the two new faces together.", "The slab is bare and stoichiometric. A learned potential (PET-OMat) chose its cut and starting positions, from which r²SCAN relaxed it. A reconstruction may have been missed, and no other thickness was tried."], "values": {"surface_energy_J_per_m2": 0.64, "work_function_eV": 2.59, "tensile_surface_stress_averaged_over_directions_N_per_m": 0.6, "outer_atoms_move_out_from_slab_middle_A": {"Sr": -0.08}}, "structure": {"cell": {"a": 5.72, "b": 4.142, "c": 11.416}, "sites": [["Sr", "4c", 0.1199, 0.25, 0.1443], ["Ni", "4c", 0.0992, 0.25, 0.4563], ["Ge", "4c", 0.3656, 0.25, 0.8733]], "relaxed_in": "r²SCAN", "starting_structure": "a measured one from the Crystallography Open Database", "slab": {"atoms": 12, "thickness_A": 11.4, "surface_cell": {"a": 4.14, "b": 5.72, "gamma": 90.0}}}, "ground_state": {"method": "r²SCAN", "program": "dft", "energy_above_hull_meV_per_atom": 0, "magnetic_order": "none"}, "run_times": {"this_property": ["The learned potential PET-OMat, first guess at the structure, which DFT may not use (12 atoms): 8 s on 4 vCPUs (AMD EPYC).", "The learned potential PET-OMat, screening and relaxations of candidate slabs, 3 runs (at most 112 atoms): from 49 s (1 face) to 4.8 min (15 faces) on 16 vCPUs (AMD EPYC), summing to 6.7 min.", "r²SCAN relaxation in a fixed cell, 2 runs (cell with vacuum, 5 steps): 15 s (12 atoms, 63 k-points) and 89 s (24 atoms, 36 k-points) on 16 vCPUs (AMD EPYC).", "r²SCAN relaxation in a fixed cell (36 atoms, 27 k-points, cell with vacuum, 5 steps): 4 s on one H100 GPU.", "r²SCAN single point, 3 runs (12 atoms): from 46 s (140 k-points, cell with vacuum) to 75 s (910 k-points) on 4 vCPUs, summing to 2.9 min.", "r²SCAN single point, 2 runs: 25 s (12 atoms, 840 k-points) and 76 s (24 atoms, 70 k-points, cell with vacuum) on 16 vCPUs.", "r²SCAN single point (36 atoms, 70 k-points, cell with vacuum): 4 s on one H100 GPU.", "Together these used 2.9 vCPU-hours and 9 s of an H100.", "These runs were for 3 cuts of its faces together."]}}